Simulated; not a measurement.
{"formula": "Tl3Pu2SnTe6", "space_group": "C2/m", "property": "electric field gradients and quadrupole couplings", "method": {"name": "r²SCAN+rVV10", "program": "dft", "known_error": "In our tests on 74 crystals, none a known magnet or with a U, 83 quadrupole couplings lay typically 10% from the measured ones, but small ones can be far off, and in four salts with nearly degenerate d orbitals Fe's Mössbauer splittings were mostly 1.6 to 3 times too large."}, "notes": ["The gradients are for atoms at rest. Vzz is the tensor's principal value of largest size. A site's number counts its element's sites in the structure's order.", "Spin–orbit coupling is left out, which can move the gradients at and beside Tl, Pu, Sn and Te. In our tests it moved some heavy elements' by next to nothing, and Bi's in Bi₂Se₃ by over half.", "We haven't compared a gradient at Tl1 and Tl2 with measurement, so the known error doesn't cover it.", "The remaining notes are on the crystal's structure and ground state.", "A partly filled 5f shell has several states in r²SCAN, and a calculation can end in one that is up to 0.1 eV per atom above the lowest, with another gap and another ranking of the magnetic orders. In our tests, r²SCAN's volumes for metals with moments on plutonium ran from 6% too small to 10% too large.", "The ground state's moments on plutonium are the spins alone, without the orbital moments that spin–orbit coupling brings. The real moments on plutonium, and their order, may be quite different, and in many such metals they vanish.", "DFT can miss strong correlation in the 5f bands of plutonium, so the real states at the Fermi level may be quite different.", "r²SCAN+rVV10 can give a metal moments that are too large, or that the real one lacks, and can choose the wrong order."], "caution": "Some of these results are doubtful; see the notes after them.", "values": {"sites": {"Tl1": {"Vzz_1e21_V_per_m2": -5.52, "asymmetry": 0.45}, "Tl2": {"Vzz_1e21_V_per_m2": 3.72, "asymmetry": 0.89}, "Pu": {"Vzz_1e21_V_per_m2": null}, "Sn": {"Vzz_1e21_V_per_m2": -2.73, "asymmetry": 0.3, "Vzz_axis": "at 48° to its shortest bond (to Te)"}, "Te1": {"Vzz_1e21_V_per_m2": 12.3, "asymmetry": 0.58}, "Te2": {"Vzz_1e21_V_per_m2": 14.1, "asymmetry": 0.82}}}, "structure": {"cell": {"a": 7.848, "b": 13.504, "c": 8.31, "beta": 108.2}, "sites": [["Tl", "2a", 0, 0, 0], ["Tl", "4g", 0, 0.3351, 0], ["Pu", "4h", 0, 0.1671, 0.5], ["Sn", "2d", 0, 0.5, 0.5], ["Te", "4i", 0.2313, 0, 0.7162], ["Te", "8j", 0.2438, 0.3298, 0.7197]], "relaxed_in": "r²SCAN+rVV10", "starting_structure": "a calculated one from the Alexandria database"}, "ground_state": {"method": "r²SCAN+rVV10", "program": "dft", "energy_above_hull_meV_per_atom": 18, "magnetic_order": "antiferromagnetic"}, "notes_on_the_results": {"notes": ["In 10²¹ V/m², Vzz comes out as +9.61 (asymmetry 0.56) at Pu. That isn't given as a value, since the f shell may be partly filled, and this calculation can't be relied on for which of its orbitals are filled.", "By Löwdin's projections, Sn's p orbital along the axis of Vzz holds 0.64 electrons, and the two across it 0.60 each on average. These counts move charge from anions to cations, so they compare only between sites with like neighbours, and to about 0.03 electron. In our tests an imbalance of under 0.2 electron followed the gradient poorly.", "At Tl1, Tl2, Te1 and Te2, a coarser mesh of k-points may change the gradient by up to a quarter, or by 0.04 × 10²¹ V/m² where it is small.", "The gradients are those of the magnetic state, whose order, uneven filling of the orbitals or slight distortion can give a site a gradient or an asymmetry that the structure's symmetry forbids. Where it makes a site's atoms differ, the largest is given. Vzz runs from +12.1 to +14.1 at Te2.", "Where the asymmetry is near 1, Vzz's sign and axis say little.", "The remaining notes are on the crystal's structure and ground state.", "In its magnetic order, a distortion strains the crystal by up to 0.5%, which is averaged out in the structure that is given."]}, "run_times": {"this_property": ["r²SCAN+rVV10 single point with electric field gradients, with its SCF unconverged (24 atoms, 240 k-points, spin-polarised): 23 min on 32 vCPUs (Intel Xeon).", "r²SCAN+rVV10 single point with electric field gradients, 2 runs (24 atoms, spin-polarised): 31 min (140 k-points) and 50 min (240 k-points) on 32 vCPUs (Intel Xeon).", "r²SCAN+rVV10 single point (24 atoms, 140 k-points, spin-polarised): 39 min on 32 vCPUs (Intel Xeon).", "Together these used 76 vCPU-hours."]}}